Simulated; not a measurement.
{"formula": "NaZn2(SO3)2(OH)·H2O", "space_group": "P-1", "property": "band gap under pressure", "method": {"name": "r²SCAN+rVV10, from cells of slightly less and more volume with the shape and atoms relaxed, at 0 K", "program": "dft", "known_error": "In our tests of r²SCAN on nine mostly stiff crystals without moments, the gap's dE/d ln V was on average 1.0 eV from the measured one and its dE/dP 7 meV per GPa, though a soft crystal's error per GPa can be many times that."}, "notes": ["Its molecules, chains or layers are only weakly bound to one another, so the modulus, and any slope per GPa, is rough.", "The remaining notes are on the crystal's structure and ground state.", "The gap in r²SCAN+rVV10 is typically 20 to 30% too narrow, by our tests."], "caution": "Some of these results are doubtful; see the notes after them.", "structure": {"cell": {"a": 6.27, "b": 7.7, "c": 8.806, "alpha": 101.13, "beta": 109.45, "gamma": 111.83}, "sites": [["Na", "2i", 0.0752, 0.1803, 0.4154], ["Zn", "1a", 0, 0, 0], ["Zn", "1d", 0.5, 0, 0], ["Zn", "2i", 0.3171, 0.8287, 0.3053], ["H", "2i", 0.0476, 0.5517, 0.7649], ["H", "2i", 0.1147, 0.7159, 0.9928], ["H", "2i", 0.203, 0.4495, 0.2299], ["S", "2i", 0.2545, 0.2596, 0.8029], ["S", "2i", 0.432, 0.6923, 0.647], ["O", "2i", 0.0152, 0.8326, 0.3481], ["O", "2i", 0.0902, 0.5116, 0.203], ["O", "2i", 0.2137, 0.8565, 0.0695], ["O", "2i", 0.2304, 0.0819, 0.8696], ["O", "2i", 0.2923, 0.2587, 0.2364], ["O", "2i", 0.3148, 0.7393, 0.7667], ["O", "2i", 0.4148, 0.2602, 0.7065], ["O", "2i", 0.4709, 0.8584, 0.5692]], "relaxed_in": "r²SCAN+rVV10", "starting_structure": "a calculated one from the Materials Project"}, "values": {"gap_slope_with_pressure_meV_per_GPa": 7.4, "gap_slope_with_log_volume_eV": -0.36, "least_direct_gap_slope_with_log_volume_eV": -0.39, "hydrostatic_bulk_modulus_GPa": 47.7}, "ground_state": {"method": "r²SCAN+rVV10", "program": "dft", "energy_above_hull_meV_per_atom": 88, "band_gap_eV": 5.06, "magnetic_order": "none"}, "notes_on_the_results": {"notes": ["With 2% less and more volume (steps of 0.02 in ln V), and the shape and atoms relaxed, the pressure changes by +1.03 and −0.88 GPa, which is a bulk modulus of 47.7 GPa. Each 1% of volume changes a by 0.18%, b by 0.49% and c by 0.17%, and the angles too.", "The r²SCAN+rVV10 gap changes by +4 meV when squeezed and by −10 meV when stretched, so dE/d ln V is −0.36 eV and dE/dP is 7.4 meV per GPa. The two sides differ, so that slope is rough.", "The least direct gap changes by +5 meV when squeezed and by −11 meV when stretched, so its dE/d ln V is −0.39 eV and its dE/dP is 8.1 meV per GPa. The two sides differ, so that slope is rough.", "A slope of under 1 eV in the volume is within the method's error, so even its sign is unsure."]}, "run_times": {"this_property": ["r²SCAN+rVV10 relaxation in a fixed cell, 9 runs (32 atoms, 120 k-points): from 21 s (1 step) to 63 s (7 steps) on 16 vCPUs, summing to 6.1 min.", "r²SCAN+rVV10 single point with band energies, 3 runs (32 atoms, 36 k-points, bands at 77 k-points): 12 to 15 s each on 16 vCPUs (AMD EPYC), summing to 42 s.", "Together these used 1.8 vCPU-hours."]}}